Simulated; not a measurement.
{"formula": "YBi2Cu2O4Se2", "space_group": "I4/mmm", "property": "optical response and colour of a metal", "method": {"name": "r²SCAN", "program": "dft", "known_error": "In our tests on 21 metals, its reflectance near 633 nm missed the measured one by 4 percentage points in the median, but by 19 to 28 in copper, TiN and AuAl₂, and in an earlier test by 38 in VN."}, "notes": ["The spectrum is that of independent particles, without local fields or spin–orbit coupling. The free electrons' damping isn't calculated, but taken as 0.1 eV. The transitions between bands are smeared by 0.1 eV, and their lifetimes, which would smooth peaks and dips, are left out.", "A reflectance is a flat surface's at normal incidence, and the colour is that of its mirror reflection in daylight. They and ε are means over polarisations. The film is free-standing and has that mean ε, and the sunlight is AM1.5G. The sphere is far smaller than the wavelength, and a value for a range is a mean over photon energy.", "Local fields would change ε most for light polarised perpendicular to its layers.", "The lowest plasmon is taken as the first energy at which ε₁ rises through zero with an ε₂ under 2, or under 5 if that zero is sharp. The strongest peak of energy loss can lie far higher."], "structure": {"cell": {"a": 3.865, "c": 24.866}, "sites": [["Y", "2a", 0, 0, 0], ["Bi", "4e", 0, 0, 0.3998], ["Cu", "4d", 0, 0.5, 0.25], ["O", "8g", 0, 0.5, 0.0555], ["Se", "4e", 0, 0, 0.1896]], "relaxed_in": "r²SCAN", "starting_structure": "a measured one from the Crystallography Open Database"}, "values": {"unscreened_plasma_energy_of_free_electrons_eV": 1.87, "least_unscreened_plasma_energy_over_polarisations_eV": 0.32, "polarisation_of_plasmon_and_onset": "across c", "lowest_plasmon_eV": 1.12, "interband_onset_eV": null, "width_of_clear_window_above_plasmon_eV": 0.84, "reflectance_percent": {"450 nm": 25, "550 nm": 24, "633 nm": 23, "650 nm": 23}, "permittivity_at_633_nm": {"ε1": 7.5, "ε2": 1.8}, "interband_ε2": {"0.5 eV": 15, "0.75 eV": 3.6, "1 eV": 0.34, "1.25 eV": 0.38, "1.5 eV": 0.3, "2 eV": 1.9, "3 eV": 3.6, "5 eV": 5.7}, "colour_CIELAB": {"L*": 56, "a*": -2, "b*": 0, "C*": 2}, "sunlight_absorbed_by_an_opaque_piece_percent": 72, "daylight_through_a_10_nm_film_percent": 68, "width_of_hyperbolic_range_eV": 0.42, "absorption_of_a_small_sphere_in_water_um2_per_um3": {"400 to 700 nm": 5.8, "700 to 1350 nm": 7.7}, "mean_interband_ε2_from_800_to_2500_nm": 3.8}, "ground_state": {"method": "r²SCAN", "program": "dft", "energy_above_hull_meV_per_atom": 0, "magnetic_order": "none"}, "notes_on_the_results": {"notes": ["The free electrons' plasma energy is 1.87 eV (2.3 across c and 0.3 along c). The plasmon is given for light polarised across c, where the crystal conducts best. With the transitions between bands, the lowest plasmon lies at 1.12 eV, where that polarisation's ε₁ rises through zero and ε₂, with the free electrons' part, is 0.37. By axis, the lowest plasmons are: 1.12 eV across c and none under 8 eV (a zero at 4.61 eV is too damped) along c.", "Up to 8 eV, the mean ε₂ of the transitions between bands has local peaks of 19 at 0.6 eV, 7.2 at 4.3 eV and 9.3 at 6.2 eV. For light polarised across c, the ε₂ of the transitions between bands is already over 1 at 0.3 eV, the lowest energy that is looked at, so no onset is given. But it falls under 1 higher up. Counting only energies below 5 eV, it stays there longest from 0.81 eV, and that stretch ends at 1.95 eV. It stays under 1 from the plasmon up to 1.95 eV, which is a clear window of 0.84 eV.", "Between 0.5 and 5 eV, a small sphere of it in water absorbs with its most prominent peak at 0.96 eV, where its cross-section for each volume is 111 μm² per μm³ and ε is −3.5 + 0.62i for the polarisation that absorbs most. The sphere's plasmon needs ε₁ near −3.5 and a small ε₂.", "From 0.67 eV to 1.09 eV the crystal is hyperbolic: ε₁ is negative for one polarisation and positive for another, and in both larger in size than ε₂. The loss matters least at 0.88 eV, where ε is −6.7 + 0.88i across c and 7.9 + 1.0i along c. Its lower end is set by the negative ε₁, where ε is −21 + 21i across c. Its upper end is set by the negative ε₁, where ε is −0.28 + 0.39i across c.", "The remaining notes are on the crystal's structure and ground state.", "The ground state's Fermi level lies about 0.4 eV below a gap of about 0.5 eV, with 1 hole between them for every 11 atoms."]}, "run_times": {"this_property": ["r²SCAN single point with independent-particle optics (11 atoms, 324 k-points, 61 empty bands): 36 min on 4 vCPUs (AMD EPYC)."]}}